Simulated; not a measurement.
{"formula": "MgTiO3", "space_group": "R-3", "property": "point defect", "of": {"defect": "Mg on Ti's site"}, "method": {"name": "r²SCAN supercell at one k-point, searched from several starting structures in PBEsol, relaxed in VASP, given its energies by single points in our DFT code, corrected for its size, and set against HSE06's band edges", "program": "VASP 6.6.1 for the supercells' structures, with our DFT code for their energies, our DFT code for the band edges and the permittivity, and pydefect 0.10.1 for the correction", "known_error": "This sort of defect wasn't checked systematically, but donors' levels deeper than 0.1 eV were 0.4 eV from measured ones on average, and anion vacancies' 0.6 eV, and localised holes were up to 0.8 eV too deep; formation energies were 0.5 eV off for Schottky and Frenkel pairs, nearly all in halides, and a like calculation of neutral oxygen vacancies was 0.8 eV off. All those tests but the oxygen vacancies' had VASP's energies for the supercells, and not our DFT code's. The cells weren't relaxed again in our DFT code, which would usually change the energies only slightly. A capture's relaxation and emission peak are more sensitive to that."}, "notes": ["Charges from +2 to −2 were calculated, in a supercell of 80 atoms whose images lie 10.1 Å apart. There, at one mean-value k-point, away from Γ, VASP relaxed 15 defect structures with PBEsol, and then, with r²SCAN, the best at each charge that the defect held. A relaxation stops, often at its first step in the second functional, once it is predicted to gain under 4 meV more in the first or 8 meV in the second, and that gain is counted. One that runs out of steps may have up to 50 meV left. The size correction (after Kumagai and Oba) uses a static permittivity of 12 to 21 by axis.", "Only the nearest neighbours are listed, so longer bonds may be left out. In such a compound of Ti, HSE06's gap may be too wide as well as too narrow, and the levels' depths err with it. The edges' error also passes into the formation energies of charged states, and of those with a shallow or localised carrier.", "The remaining notes are on the crystal's structure and ground state.", "In a wide-gap oxide of Ti, V, Nb, Ta, Mo or W, the gap in r²SCAN is typically 0 to 15% below the measured edge of absorption, by our tests."], "caution": "Some of these results are doubtful; see the notes after them.", "values": {"host_band_gap_eV": 5.31, "stable_charges": null, "transition_levels": [{"charges": "+1/0", "above_valence_band_eV": null, "below_conduction_band_eV": null}, {"charges": "0/-1", "above_valence_band_eV": null, "below_conduction_band_eV": null}, {"charges": "-1/-2", "above_valence_band_eV": 1.86, "below_conduction_band_eV": 3.44, "kind": "hole localised at the defect"}], "formation_energy_with_fermi_level_at_valence_band_top_eV": {"+1": 3.07, "0": null, "-1": 4.85, "-2": 6.71}, "formation_energy_with_fermi_level_in_mid_gap_eV": 1.4, "growth_for_these_energies": {"favours_the_defect": "most", "chemical_potentials_from_elements_at_0_K_eV": {"Mg": -4.85, "Ti": -8.06}, "in_equilibrium_with": ["O₂ gas at 1000 K and 1 bar", "solid MgO from the Materials Project"]}, "opposite_growth": {"chemical_potentials_from_elements_at_0_K_eV": {"Mg": -1.39, "Ti": -1.0}, "in_equilibrium_with": ["solid Ti₂O₃ from the Materials Project"], "adds_to_formation_energy_eV": 3.6}, "unpaired_electrons": {"+1": 1, "0": 0, "-1": 1, "-2": 0}, "capture_of_a_carrier": {"charge_before": -1, "captures": "electron", "zero_phonon_line_eV": 3.44, "relaxation_energy_eV": 1.24, "mean_phonon_energy_meV": 60, "huang_rhys_factor": 20.8, "classical_barrier_to_nonradiative_capture_eV": 0.98, "emission_peak_if_radiative_eV": 2.2, "emission_width_at_300_K_eV": 0.71}}, "structure": {"cell": {"a": 5.054, "c": 13.879}, "sites": [["Mg", "6c", 0, 0, 0.1454], ["Ti", "6c", 0, 0, 0.356], ["O", "18f", 0.0177, 0.3717, 0.92]], "relaxed_in": "r²SCAN", "starting_structure": "a measured one from the Crystallography Open Database"}, "ground_state": {"method": "r²SCAN", "program": "our DFT code", "energy_above_hull_meV_per_atom": 0, "magnetic_order": "none"}, "notes_on_the_results": {"notes": ["Aligned by the mean electrostatic potential, HSE06's valence-band top lies 0.72 eV below r²SCAN's, and its conduction-band bottom 0.56 eV above r²SCAN's, whose gap is 4.03 eV with the supercell's settings. Unless it is said below, a deep level stays put while those edges move, so its depth changes by that edge's shift.", "The formation energies and levels are from single points in our DFT code with r²SCAN, at the same k-point, on the structures that VASP relaxed: the perfect cell's and the defect's at charges of +2, +1, 0, −1 and −2, and also as the trapped hole distorts it. The elements' energies are our DFT code's too, as the chemical potentials are. The structures, the spins, the orbitals that decide which states count and the relaxation that follows a capture are VASP's. So are r²SCAN's own gap and band edges above, and the energy by which the perfect crystal traps a carrier, which therefore compares only roughly with the energies here.", "The charges' crossing (+1/−2) lies 1.21 eV above the valence-band top. At the level (−1/−2) the hole is localised on a single O (one with 3 Mg and 1 Ti neighbours). Its energy is taken from the orbital that it empties, in the distorted cell with that orbital filled, since r²SCAN would spread it out, and moves with the valence-band top from r²SCAN to HSE06.", "At a charge of −2, it has 6 O at 1.99 to 2.18 Å, where Ti had 6 O at 1.86 to 2.10 Å. At a charge of +1, with one unpaired electron and 80% of the atoms' spin on three O, it has 6 O at 1.95 to 2.17 Å, where Ti had 6 O at 1.86 to 2.10 Å, and lies 0.4 Å off the site, and one O atom has moved 1.7 Å off its site. At a charge of −1 the defect has the localised hole. 78% of its orbital is on one O. The O's bond to Ti, of 1.94 Å, lengthens by 0.26 Å, and its 3 bonds to Mg, of 1.98 to 2.05 Å, lengthen by between 0.04 and 0.10 Å.", "At a charge of 0 it or the atoms near it can rearrange, but the best such structure that was found misses being stable by 0.58 eV where it comes nearest: it has 6 O at 1.89 to 2.15 Å, where Ti had 6 O at 1.86 to 2.10 Å, and lies 0.3 Å off the site, and one O atom has moved 1.1 Å off its site.", "At a charge of −1 the defect can capture an electron from the conduction-band bottom, which frees 3.44 eV. The atoms then move, by 2.0 amu^½ Å in mass-weighted distance, and give 1.24 eV to phonons, so the emission peaks at 2.20 eV. Of that relaxation, 0.36 eV is the correction for the cell's size, mostly for the ions' polarisation beyond it. The motion and its forces are only those within the cell. By the forces that set off that motion, the phonons' mean energy is 60 meV, and so the Huang–Rhys factor is 21. That makes the band 0.64 eV wide at half its height in the cold, and 0.71 eV at 300 K. The two states' parabolas cross 0.98 eV up, which is the classical barrier to capture without light. Any error in HSE06's gap passes into these energies. Stiff modes rule the phonons' mean energy, so the Huang–Rhys factor is a lower bound. The electron is taken from its band's edge, though by this method it first traps itself in this crystal, by 0.71 eV, which would lower the zero-phonon line by as much. In our tests in GaN, this method's emission peaks were 0.15 to 0.9 eV too low.", "These further numbers aren't settled. A state at a charge of +2 isn't counted, since this method can't put a further, loosely held hole on the same footing as the trapped first one. If it is counted, then by r²SCAN's own states, at +2, +1, 0, −1 and −2, without the trapped one, (+2/+1) lies 0.18 eV above the valence-band top.", "The closed shell at a charge of 0 came out unstable beside a stable open one, from whose structure it wasn't started. So a lower form or spin of it may have been missed, and its energy and levels aren't settled. By this method a hole also traps itself in the perfect crystal, by 0.70 eV, so no more than the rest of its depth binds it to the defect.", "These numbers aren't settled, and are only for information. The charges that came out stable are +1, −1 and −2. With the Fermi level at the valence-band top, the formation energy came out at 4.54 eV at a charge of 0. Counted from the valence-band top, the runs put the level (+1/−1) at 0.89 eV.", "O₂ is taken as no richer than at 1000 K and 1 bar, and all else is at 0 K. With the Fermi level less than 1.95 eV below the conduction-band bottom its energy is below zero, so it would form until it had pushed the Fermi level back."]}, "run_times": {"this_property": ["Our DFT code, r²SCAN single point, 8 runs: from 4 s (10 atoms, 98 k-points) to 2.1 min (80 atoms, 1 k-point, spin-polarised, charged cell) on 4 vCPUs, summing to 8.2 min.", "Our DFT code, HSE06 single point with band energies (10 atoms, 4×4×4 k-mesh, bands at 4 k-points): 26 s on 16 vCPUs (AMD EPYC).", "Our DFT code, r²SCAN single point with band energies, 2 runs (10 atoms, 6×6×6 k-mesh): 7 s (bands at 4 k-points) and 15 s (bands at 18 k-points) on 4 vCPUs.", "Our DFT code, r²SCAN DFPT Γ-point phonons, permittivity and Born charges with their ground state (10 atoms, 98 k-points, 98-point k-mesh for the density and further k-points of its own for the field's response): 7 s on 16 vCPUs (AMD EPYC).", "pydefect, finite-size charge corrections, 22 runs: 2 to 4 s each on 4 vCPUs, summing to 58 s.", "Its runs, timed or not, include those on the perfect crystal, and any on an element, but not those behind its hull of competing phases."]}}